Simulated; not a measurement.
{"formula": "Dy2S3", "space_group": "Pnma", "property": "the gap in a hybrid made for molecules, with unscreened exchange at long range", "method": {"name": "a long-range corrected hybrid, starting from the crystal as relaxed in r²SCAN", "program": "dft", "settings": {"hybrid": "CAM-B3LYP"}, "run_in": "CAM-B3LYP", "as_run": ["The DFT code calculated the crystal as relaxed in r²SCAN, with no atom moved, in CAM-B3LYP, which has 19% exact exchange at short range and 65% at long range, with parameters fitted to molecules."], "in_general": "CAM-B3LYP (Yanai et al., 2004) and LC-ωPBE (Vydrov and Scuseria, 2006) lack a crystal's screening. Spin–orbit coupling and zero-point motion are left out. Allowing for those, in our tests CAM-B3LYP's gaps were 1 to 3 eV too wide in semiconductors and main-group oxides, and LC-ωPBE's 4 to 5, reaching 5 and 7 with partly filled d shells. CAM-B3LYP was within about 1 eV in alkali halides and alkaline-earth fluorides. The DFT code gives the levels and the moments. Our own scripts find the band edges, taking levels between the k-mesh's points from a like hybrid of shorter range.", "caveats": ["The 4f electrons of Dy are held in the core, so these bands lack their levels, some of which may really lie inside a gap.", "Our PAW files hold the 4f electrons of Dy in the core, as those of a trivalent ion, so its 4f moments and levels are left out unless a method treats that shell by name."]}, "notes": ["The DFT code calculated the crystal as relaxed in r²SCAN, with no atom moved, in CAM-B3LYP, which has 19% exact exchange at short range and 65% at long range, with parameters fitted to molecules.", "The 4f electrons of Dy are held in the core, so these bands lack their levels, some of which may really lie inside a gap."], "values": {"band_gap_by_CAM-B3LYP_in_eV": 4.23}, "structure": {"cell": {"a": 7.303, "b": 3.876, "c": 15.158}, "sites": [["Dy", "4c", 0.1392, 0.25, 0.2049], ["Dy", "4c", 0.2661, 0.25, 0.9575], ["S", "4c", 0.0105, 0.25, 0.3927], ["S", "4c", 0.1521, 0.25, 0.7816], ["S", "4c", 0.377, 0.25, 0.5679]], "relaxed_in": "r²SCAN", "starting_structure": "a measured one from the Crystallography Open Database"}, "notes_on_the_results": {"notes": ["Band gap (CAM-B3LYP): 4.23 eV, indirect, from a point near k = (0.4, 0, 0) to Γ. The least direct gap is 4.26 eV, at Γ. r²SCAN's own gap is 1.03 eV, and its least direct gap is 1.07 eV. Here k is in the reciprocal axes of the conventional cell."]}, "run_times": {"this_calculation": ["CAM-B3LYP single point (20 atoms, 32 k-points): 71 s on 32 vCPUs (AMD EPYC).", "The DFT code, double-range-separated hybrid single point with band energies (20 atoms, 32 k-points, bands at 4 k-points): 2.4 min on 32 vCPUs (AMD EPYC).", "Together these used 1.9 vCPU-hours."]}}